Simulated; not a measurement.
{"fragment": "F2", "formula": "F2", "face": "Ni₂Al₃(10-11)", "about": "Part of a network of reactions for the thermal atomic layer deposition of Ni2Al3 on itself. The slab was cut from the crystal at rev-vdW-DF2's lattice (a = 4.023, c = 4.895 Å), and is 8.5 Å thick, with its lowest 56% of atoms held and Al outermost. In rev-vdW-DF2 it had the lowest surface energy of 27 endings of 9 low-index faces that aren't polar, each in its smallest cell, at chemical potentials midway between those of the film's equilibria with its two neighbouring solids. In rev-vdW-DF2's tests of this slab with Cl, CO and an adatom, a finer k-mesh than the energies' moved an energy of adsorption by up to 0.01 eV (0.9%), a wider cell (where the site was the same) by 0.01 eV (0.9%), and more held layers by 0.04 eV (2.9%), where the percentages are of those energies' mean size.", "method": "Plane-wave PAW DFT. rev-vdW-DF2 made the structures and vibrations, from starts that learned potentials proposed, and r²SCAN+rVV10, optB88-vdW and RPBE are single points on those structures. optB88-vdW is close kin to rev-vdW-DF2, so their agreement shows little, and RPBE has no dispersion, so it binds large fragments too weakly. A star marks what is adsorbed. Each fragment is alone in its cell on a clean face, where a film that grows is crowded and rough. Energies are electronic, with no zero-point energy unless they say so. The slab is Al60Ni30, with its lowest 50 atoms held, in a cell of 1.21 nm² by 25 Å, with a dipole correction. Its k-mesh is 2×2 shifted for structures and 3×3 for energies, which are extrapolated from a Gaussian smearing of 0.2 eV. Each energy had a search for lower electronic states. rev-vdW-DF2's also tested for a magnet, and the other methods have spin only where it found one. Free molecules and solids were relaxed in rev-vdW-DF2 too, in cells and meshes of their own, and each method has one cutoff for them and the slab. Atoms count as bonded within 1.22 times the sum of their covalent radii plus 0.1 Å, and hollows of different stacking aren't told apart. Wavenumbers are with the slab held still, so by the reduced mass the stretch of a bond to one of its atoms is too low, by up to about half where that atom is much the lighter.", "search": "The learned potential PET-MAD relaxed 40 starts, which were made by docking it at random sites. Another learned potential relaxed 48 more starts. DFT relaxed 2 of the proposed structures.", "known_errors": ["Against 9 binding energies of H, O and small molecules on Ru, Rh and Ir, derived from measurements, the mean absolute error was 0.33 eV (29% of the mean size) in rev-vdW-DF2, 0.49 (43%) in r²SCAN+rVV10, 0.33 (29%) in optB88-vdW and 0.29 (25%) in RPBE. In rev-vdW-DF2, all of them were too strong. RPBE's error is mostly that of NH₃ and two alkanes, which it binds too weakly or not at all. In rev-vdW-DF2, 7 differences between them of over 0.2 eV (0.61 on average) were 25% off, and 100% had the right sign. So rev-vdW-DF2 missed our pass mark (0.2 eV and 25%, with differences under 50% off and 85% right in sign). Trends between faces are barely tested. No measured case had a halogen, a precursor or a large ligand, or was on Mo or a compound.", "A random 75 early fragments were searched again, about three times as hard and from another seed. In rev-vdW-DF2 that found a state over 0.1 eV lower (3% of a mean formation energy) in 6 of them, by at most 0.8 eV. The larger ones among them had had about 50 to 65 starts on PET-MAD, where later ones have 112."], "first_starts_that_became_something_else_on_PET-MAD": {"2 F*": 40}, "outcome": "No minimum was found in which it stays whole. In rev-vdW-DF2 the lowest of its starts relaxed to 2 F*.", "run_times": ["a search for a fragment's poses with the learned potential PET-MAD (92 atoms): 264 s on 16 vCPUs (Intel Xeon).", "relaxations with a learned potential, and not DFT (92 atoms): 6 s on one shared H100.", "rev-vdW-DF2 relaxation of a slab, 3 runs (90 to 92 atoms): 31 to 197 s each on 16 vCPUs (AMD EPYC).", "rev-vdW-DF2 single point on a slab, with a search for lower electronic states, 2 runs (90 atoms): 43 to 650 s each on 16 vCPUs (Intel Xeon).", "r²SCAN+rVV10 single point on a slab, with a search for lower electronic states (90 atoms): 135 s on 16 vCPUs (AMD EPYC).", "optB88-vdW single point on a slab, with a search for lower electronic states (90 atoms): 32 s on 16 vCPUs (AMD EPYC).", "RPBE single point on a slab, with a search for lower electronic states (90 atoms): 42 s on 16 vCPUs (AMD EPYC)."]}